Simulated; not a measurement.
{"formula": "Tl2Ac2NpS6", "space_group": "C2/m", "property": "orbital make-up of the electronic states", "method": {"name": "r²SCAN+rVV10, with Löwdin's projections of the states", "program": "our DFT code", "known_error": "In our tests on 61 crystals, our DFT code and VASP agreed within 0.05 eV on a centre and 1 point on a share nine times in ten, but another choice of orbitals often changes a share by 10 to 60% of itself, and typically moves a centre by 0.1 eV, or by 0.3 for an early metal's d and 0.7 for a metal's p."}, "notes": ["Our DFT code projects the states on free atoms' orbitals, made orthogonal by Löwdin's method, and our own script averages over energy, so counts and shares are approximate.", "A shell's centre is the mean energy of the middle 80% of its filled states, over all its element's atoms, and its marks are the means around their 10% and 90% points. Its count includes its share of the bonds, so a formally empty shell has one too.", "Energies are from the valence-band top, and states are counted down to −12 eV, or −17 for Tl 6s, Tl 6p, Ac 6d, Np 6d and S 3p. A shell may have gaps between its marks, so its centre is a mean and needn't be a level. Weight in a distant band can pull a mark far out, and the centre too.", "In reality the 5f states of Np are much changed by spin–orbit coupling and by correlation, which are left out, so their figures are only a rough guide.", "The shares of the highest filled and the lowest empty state are means over any states that are degenerate with them. Those within 0.3 eV can differ, since a flatter band nearby can outweigh that state.", "The rest of the states lies in shells that aren't named, such as most elements' outer s, or in no orbital, as between the atoms. Most metals' empty p shells aren't projected on, so their neighbours' counts and shares take in part of that weight.", "The d shells of Ac and Np are wide enough to take in part of the neighbours' states, so their weight in the filled states can be too high.", "The f shell of Ac is empty in the free atom, so its count is mixed in from other states, and its weight in the filled states depends much on the projection.", "These states are calculated without spin–orbit coupling, which would split Tl 6p.", "The remaining notes are on the crystal's structure and ground state.", "A partly filled 5f shell has several states in r²SCAN, and a calculation can end in one that is up to 0.1 eV per atom above the lowest, with another gap and another ranking of the magnetic orders.", "The ground state's moments on neptunium are the spins alone, without the orbital moments that spin–orbit coupling brings. The real moments on neptunium, and their order, may be quite different, or they may vanish.", "r²SCAN puts the filled 5f levels of neptunium too high and the empty ones too low, so the real gap may be much wider than r²SCAN's.", "With spin–orbit coupling a gap in r²SCAN+rVV10 is usually too narrow, so it needn't be nearer the real one than the gap without.", "r²SCAN+rVV10 can choose the wrong magnetic order, or give one to a crystal that really has none."], "values": {"filled_shells": {"Tl 6s": {"electrons_per_atom": 1.9, "centre_eV": -3.97, "lower_mark_eV": -5.2, "upper_mark_eV": -0.7}, "Tl 6p": {"electrons_per_atom": 0.9, "centre_eV": null, "lower_mark_eV": null, "upper_mark_eV": -1.3}, "Ac 6d": {"electrons_per_atom": 1.7, "centre_eV": null, "lower_mark_eV": null, "upper_mark_eV": -1.2}, "Ac 5f": {"electrons_per_atom": 0.5, "centre_eV": -2.88, "lower_mark_eV": -11.1, "upper_mark_eV": -0.8}, "Np 6d": {"electrons_per_atom": 2.3, "centre_eV": null, "lower_mark_eV": null, "upper_mark_eV": -1.4}, "Np 5f": {"electrons_per_atom": 3.9, "centre_eV": -0.65, "lower_mark_eV": -1.8, "upper_mark_eV": -0.1}, "S 3p": {"electrons_per_atom": 4.6, "centre_eV": -1.85, "lower_mark_eV": -3.3, "upper_mark_eV": -0.8}}, "shares_within_0.3_eV_of_the_valence_band_top_percent": {"Np 5f": 64, "S 3p": 27, "Tl 6s": 3, "Ac 6d": 2, "Ac 5f": 1, "Tl 6p": 1, "the rest": 2}, "shares_within_0.3_eV_of_the_conduction_band_bottom_percent": {"Np 5f": 78, "S 3p": 10, "Ac 6d": 7, "Tl 6p": 2, "Ac 5f": 2, "the rest": 2}, "shares_of_the_highest_filled_state_percent": {"S 3p": 46, "Np 5f": 38, "Tl 6s": 9, "Ac 5f": 3, "Ac 6d": 1, "Tl 6p": 1, "the rest": 2}, "shares_of_the_lowest_empty_state_percent": {"Np 5f": 78, "Ac 6d": 9, "S 3p": 7, "Tl 6p": 3, "Ac 5f": 1, "the rest": 2}}, "structure": {"cell": {"a": 7.494, "b": 12.82, "c": 7.643, "beta": 109.13}, "sites": [["Tl", "4g", 0, 0.1685, 0], ["Ac", "4h", 0, 0.3347, 0.5], ["Np", "2c", 0, 0, 0.5], ["S", "4i", 0.2301, 0, 0.2893], ["S", "8j", 0.2211, 0.1548, 0.7029]], "relaxed_in": "r²SCAN+rVV10", "starting_structure": "a calculated one from the Alexandria database"}, "ground_state": {"method": "r²SCAN+rVV10", "program": "our DFT code", "energy_above_hull_meV_per_atom": 122, "magnetic_order": "antiferromagnetic"}, "notes_on_the_results": {"notes": ["Part of Tl 6p lies far down, among the s bands, which pull its lower mark down to −11.9 eV, and can pull its centre too, which comes out at −3.62 eV, so neither is given as a value.", "Part of Ac 6d lies far down, among the s bands, which pull its lower mark down to −11.6 eV, and can pull its centre too, which comes out at −3.74 eV, so neither is given as a value.", "Part of Np 6d lies far down, among the s bands, which pull its lower mark down to −11.8 eV, and can pull its centre too, which comes out at −3.93 eV, so neither is given as a value."]}, "run_times": {"this_property": ["Our DFT code, r²SCAN+rVV10 single point with density of states (22 atoms, 36 k-points, 280-point k-mesh for the density of states, spin-polarised): 16 min on 16 vCPUs (Intel Xeon)."]}}